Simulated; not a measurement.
{"series": "Mo(110) | about 28 O atoms per nm² | another conductor", "what_changes": "that conductor, and with it the match of the lattices", "about": "These values are gathered from the members' own records, and the series may have further members that aren't given here. A pair of members is compared in the methods that have both. The methods disagree on it if two put it in opposite orders, each by more than any stated margin, and it's otherwise too close to tell if one is within that margin. Signs are counted likewise. A percentage is null where the mean size is within the margin. Agreement between methods doesn't show that they're right.", "quantities": [{"quantity": "the specific resistance at 300 K, in fΩ m²", "methods_and_checks": ["Landauer transmission at zero bias between perfect leads, by plane-wave DFT, with every method on one structure. The value is 1/G − (1/G₁ + 1/G₂)/2, where G₁ and G₂ are the ballistic conductances of the two leads alone. A join with foreign atoms is in the lowest form that was found with the conductors' faces free to rearrange, and not as a process would leave it. Leads of one conductor are aligned or twinned, so their clean join has no ordinary grain boundary and little or no resistance, whereas two conductors' has its own. Its values can differ twofold between nearly tied forms, or between repeats. This method missed its lab check. On sharp joins of 27 pairs of elemental metals, the main method differed from the resistances measured in cold, mostly sputtered multilayers by a factor of 1.8 on average, with 16 too high, and several off by over threefold. A magnet counted by a quarter of the sum of its two spins' resistances. Without the 4 pairs that mix most in those samples the mean factor was 1.6. Where two pairs' measurements differ by over 75%, it ordered them rightly 83% of the time. Through a layer of h-BN it was many orders of magnitude under the one measurement, whose transferred sheet may not have been in clean contact. We found no usable measurement for a conducting liner, a residue or a compound's join."], "members": [{"member": "Cu(111)", "note": "It has 28.4 per nm². 11:14 cells of Mo:Cu, with their closest rows 4° apart and strains of up to 1.7%. From the bottom up, the repeat's layers of atoms around the O are 11 Mo / 11 Mo / 11 O / 11 O + 6 Mo (over 1.9 Å) / 14 Cu / 14 Cu, with 2.2, 1.3, 2.4, 2.5 and 2.0 Å between their mean heights. One plane there is crossed by no bond of under 3.09 Å between the leads' atoms. r²SCAN's resistance is with spin, and with moments of up to 1.2 μB at or near the join. Without spin the same structure has 5.12 fΩ m² (27% less). PBEsol kept moments too, so the value without spin needn't be the truer one. In PBEsol and LDA: some or all of the moments that the run started with faded. The largest moment between the leads is 1.2 μB in r²SCAN, 0.5 μB in PBEsol and 0.0 μB in LDA. Other forms, in r²SCAN: 5.71 (0.01 J/m² higher) and 4.54 (0.05 J/m² higher).", "r²SCAN": 6.99, "PBEsol": 4.63, "LDA": 4.42}, {"member": "Mo(110)", "note": "It has 28.5 per nm². From the bottom up, the repeat's layers of atoms around the O are 8 Mo / 8 Mo / 8 O / 2 Mo / 8 O / 8 Mo / 8 Mo, with 2.2, 1.3, 1.4, 1.4, 1.3 and 2.2 Å between their mean heights. The plane there that the fewest bonds between the leads' atoms cross has 12% as many as in the lower crystal, counting a bond as fading from 2.81 to 3.14 Å. r²SCAN's resistance is with spin, and with moments of up to 1.5 μB at or near the join. Without spin the same structure has 6.31 fΩ m² (54% less). PBEsol and LDA lost those moments, which may be an artefact of r²SCAN, so the value without spin is the one to compare across methods. In PBEsol and LDA: some or all of the moments that the run started with faded. The largest moment between the leads is 1.5 μB in r²SCAN, 0.0 μB in PBEsol and 0.0 μB in LDA. Other forms, in r²SCAN: 17.5 (0.00 J/m² higher) and 10.5 (0.08 J/m² higher).", "r²SCAN": 13.6, "PBEsol": 5.77, "LDA": 5.7}, {"member": "Ru(0001)", "note": "It has 29.0 per nm². 14:15 cells of Mo:Ru, with their closest rows 11° apart and strains of up to 1.4%. From the bottom up, the repeat's layers of atoms around the O are 14 Mo / 14 Mo / 3 O / 10 Mo / 11 O + 4 Mo (over 1.4 Å) / 14 O / 14 Mo + 1 Ru / 15 Ru, with 2.3, 1.2, 1.0, 1.5, 2.3, 1.3 and 2.2 Å between their mean heights. The plane there that the fewest bonds between the leads' atoms cross has 5% as many as in the lower crystal, counting a bond as fading from 2.77 to 3.1 Å. r²SCAN's resistance is with spin, and with moments of up to 1.5 μB at or near the join. Without spin the same structure has 7.38 fΩ m² (56% less). PBEsol kept moments too, so the value without spin needn't be the truer one. In PBEsol and LDA: some or all of the moments that the run started with faded. The largest moment between the leads is 1.5 μB in r²SCAN, 0.6 μB in PBEsol and 0.0 μB in LDA. Other forms, in r²SCAN: 19.5 (0.06 J/m² higher) and 18.7 (0.07 J/m² higher).", "r²SCAN": 16.7, "PBEsol": 7.44, "LDA": 6.29}, {"member": "W(110)", "note": "It has 28.3 per nm². 8:8 cells of Mo:W, with their closest rows 0° apart and strains of up to 0.3%. From the bottom up, the repeat's layers of atoms around the O are 8 Mo / 8 Mo / 8 O / 2 Mo / 8 O / 8 W / 8 W, with 2.2, 1.2, 1.6, 1.7, 1.3 and 2.2 Å between their mean heights. The plane there that the fewest bonds between the leads' atoms cross has 1% as many as in the lower crystal, counting a bond as fading from 2.82 to 3.15 Å. r²SCAN's resistance is with spin, and with moments of up to 1.0 μB at or near the join. Without spin the same structure has 16.2 fΩ m² (55% less). PBEsol kept moments too, so the value without spin needn't be the truer one. In PBEsol and LDA: some or all of the moments that the run started with faded. The largest moment between the leads is 1.0 μB in r²SCAN, 0.5 μB in PBEsol and 0.0 μB in LDA. Other forms, in r²SCAN: 40 (0.00 J/m² higher) and 114 (0.00 J/m² higher, and with no moments).", "r²SCAN": 35.6, "PBEsol": 14.8, "LDA": 12.6}], "agreement": {"margin": 0.02, "all methods": {"on_each_member's_sign": {"agree": 4, "disagree": 0}, "on_each_pair's_order": {"agree": 6, "disagree": 0}}, "PBEsol against r²SCAN": {"on_each_member's_sign": {"agree": 4, "disagree": 0}, "on_each_pair's_order": {"agree": 6, "disagree": 0}, "mean_difference": -10.1, "mean_absolute_difference_as_percent_of_the_mean_size": 55.2, "mean_absolute_difference_in_changes_between_members_as_percent_of_their_mean_size": 63.8}, "LDA against r²SCAN": {"on_each_member's_sign": {"agree": 4, "disagree": 0}, "on_each_pair's_order": {"agree": 6, "disagree": 0}, "mean_difference": -11.0, "mean_absolute_difference_as_percent_of_the_mean_size": 60.2, "mean_absolute_difference_in_changes_between_members_as_percent_of_their_mean_size": 71.7}}}, {"quantity": "the least work of separation that was found, with the foreign atoms free to take either face, in J/m²", "methods_and_checks": ["Plane-wave DFT, at 0 K, with the other methods as single points. A join with foreign atoms is in the lowest form that was found with the conductors' faces free to rearrange, and not as a process would leave it. Leads of one conductor are aligned or twinned, so their clean join has no ordinary grain boundary and little or no resistance, whereas two conductors' has its own. Its values can differ twofold between nearly tied forms, or between repeats. The work of separation is the least that was found for a cut at the join, with the foreign atoms free to take any place on either face, so a fast crack may need more. The leads' atoms only relax after each such move, though that can rebuild a face. None comes from or goes to the bulk on parting, so the faces keep any vacancies of the join. Works of adhesion missed our lab check, on 12 similar pairs, nearly all with Cu. Clean cells at 0 K differed from the measurements, most of which were made hot, by 99% of their size on average (10 too high)."], "members": [{"member": "Cu(111)", "note": "It has 28.4 per nm². 11:14 cells of Mo:Cu, with their closest rows 4° apart and strains of up to 1.7%. From the bottom up, the repeat's layers of atoms around the O are 11 Mo / 11 Mo / 11 O / 11 O + 6 Mo (over 1.9 Å) / 14 Cu / 14 Cu, with 2.2, 1.3, 2.4, 2.5 and 2.0 Å between their mean heights. One plane there is crossed by no bond of under 3.09 Å between the leads' atoms. On parting, 5 Mo of the leads moved by over 1 Å (up to 2.2), and the work includes whatever that rebuilding gains. A small or negative work, as in RPBE, is unsure, since these methods have no long-range dispersion and only r²SCAN relaxed the gap. A negative one can mean that the rearranged halves lie lower, or that the faces repel at that gap in that method.", "r²SCAN": 0.57, "PBEsol": 0.54, "RPBE": -0.15}, {"member": "Mo(110)", "note": "It has 28.5 per nm². From the bottom up, the repeat's layers of atoms around the O are 8 Mo / 8 Mo / 8 O / 2 Mo / 8 O / 8 Mo / 8 Mo, with 2.2, 1.3, 1.4, 1.4, 1.3 and 2.2 Å between their mean heights. The plane there that the fewest bonds between the leads' atoms cross has 12% as many as in the lower crystal, counting a bond as fading from 2.81 to 3.14 Å. On parting, 2 Mo of the leads moved by over 1 Å (up to 1.8), and the work includes whatever that rebuilding gains.", "r²SCAN": 1.15, "PBEsol": 0.93, "RPBE": 0.32}, {"member": "Ru(0001)", "note": "It has 29.0 per nm². 14:15 cells of Mo:Ru, with their closest rows 11° apart and strains of up to 1.4%. From the bottom up, the repeat's layers of atoms around the O are 14 Mo / 14 Mo / 3 O / 10 Mo / 11 O + 4 Mo (over 1.4 Å) / 14 O / 14 Mo + 1 Ru / 15 Ru, with 2.3, 1.2, 1.0, 1.5, 2.3, 1.3 and 2.2 Å between their mean heights. The plane there that the fewest bonds between the leads' atoms cross has 5% as many as in the lower crystal, counting a bond as fading from 2.77 to 3.1 Å. On parting, 2 Mo of the leads moved by over 1 Å (up to 2.5), and the work includes whatever that rebuilding gains. A small or negative work, as in RPBE, is unsure, since these methods have no long-range dispersion and only r²SCAN relaxed the gap. A negative one can mean that the rearranged halves lie lower, or that the faces repel at that gap in that method.", "r²SCAN": 0.84, "PBEsol": 0.64, "RPBE": -0.06}, {"member": "W(110)", "note": "It has 28.3 per nm². 8:8 cells of Mo:W, with their closest rows 0° apart and strains of up to 0.3%. From the bottom up, the repeat's layers of atoms around the O are 8 Mo / 8 Mo / 8 O / 2 Mo / 8 O / 8 W / 8 W, with 2.2, 1.2, 1.6, 1.7, 1.3 and 2.2 Å between their mean heights. The plane there that the fewest bonds between the leads' atoms cross has 1% as many as in the lower crystal, counting a bond as fading from 2.82 to 3.15 Å. On parting, 2 Mo of the leads moved by over 1 Å (up to 1.8), and the work includes whatever that rebuilding gains.", "r²SCAN": 0.88, "PBEsol": 0.68, "RPBE": 0.25}], "agreement": {"margin": 0.05, "all methods": {"on_each_member's_sign": {"agree": 2, "disagree": 2}, "on_each_pair's_order": {"agree": 5, "disagree": 0, "too_close_to_tell": 1}}, "PBEsol against r²SCAN": {"on_each_member's_sign": {"agree": 4, "disagree": 0}, "on_each_pair's_order": {"agree": 5, "disagree": 0, "too_close_to_tell": 1}, "mean_difference": -0.162, "mean_absolute_difference_as_percent_of_the_mean_size": 18.9, "mean_absolute_difference_in_changes_between_members_as_percent_of_their_mean_size": 32.0}, "RPBE against r²SCAN": {"on_each_member's_sign": {"agree": 2, "disagree": 2}, "on_each_pair's_order": {"agree": 5, "disagree": 0, "too_close_to_tell": 1}, "mean_difference": -0.77, "mean_absolute_difference_as_percent_of_the_mean_size": 89.5, "mean_absolute_difference_in_changes_between_members_as_percent_of_their_mean_size": 51.7}}}]}